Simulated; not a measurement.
{"formula": "YMoRu", "space_group": "Imma", "property": "orbital make-up of the electronic states", "method": {"name": "r²SCAN, with Löwdin's projections of the states", "program": "our DFT code", "known_error": "In our tests on 61 crystals, our DFT code and VASP agreed within 0.05 eV on a centre and 1 point on a share nine times in ten, but another choice of orbitals often changes a share by 10 to 60% of itself, and typically moves a centre by 0.1 eV, or by 0.3 for an early metal's d and 0.7 for a metal's p."}, "notes": ["Our DFT code projects the states on free atoms' orbitals, made orthogonal by Löwdin's method, and our own script averages over energy, so counts and shares are approximate.", "A shell's centre is the mean energy of the middle 80% of its filled states, over all its element's atoms, and its marks are the means around their 10% and 90% points. Its count includes its share of the bonds, so a formally empty shell has one too.", "Energies are from the Fermi level, and states are counted down to −12 eV, or −17 for Y 4d and Mo 4d. A shell may have gaps between its marks, so its centre is a mean and needn't be a level. Weight in a distant band can pull a mark far out, and the centre too.", "Densities of states are of both spins, and are converged to about 5%, except beside narrow peaks and in dips. Those at the Fermi level are averaged over about 0.1 eV, so beside a steep edge they take in its tail.", "The rest of the states lies in shells that aren't named, such as most elements' outer s, or in no orbital, as between the atoms. Most metals' empty p shells aren't projected on, so their neighbours' counts and shares take in part of that weight.", "The d shell of Y is wide enough to take in part of the neighbours' states, so its weight in the filled states and at the Fermi level can be too high."], "structure": {"cell": {"a": 5.204, "b": 5.785, "c": 7.433}, "sites": [["Y", "4e", 0, 0.25, 0.6272], ["Mo", "4c", 0.25, 0.25, 0.25], ["Ru", "4a", 0, 0, 0]], "relaxed_in": "r²SCAN", "starting_structure": "a calculated one from the Alexandria database"}, "values": {"filled_shells": {"Y 4d": {"electrons_per_atom": 2.1, "centre_eV": -1.87, "lower_mark_eV": -3.7, "upper_mark_eV": -0.4}, "Mo 4d": {"electrons_per_atom": 5.2, "centre_eV": -2.22, "lower_mark_eV": -3.9, "upper_mark_eV": -0.5}, "Ru 4d": {"electrons_per_atom": 7.3, "centre_eV": -2.27, "lower_mark_eV": -3.8, "upper_mark_eV": -0.7}}, "states_at_the_fermi_level_per_eV_per_atom": 0.87, "mean_states_per_eV_per_atom_in_ranges_from_the_fermi_level": {"−1.5 to 0 eV": 1.18, "−0.3 to 0 eV": 0.95, "0 to 0.3 eV": 0.71, "0 to 1.5 eV": 0.79}, "shares_at_the_fermi_level_percent": {"Mo 4d": 36, "Ru 4d": 33, "Y 4d": 20, "the rest": 11}, "states_at_the_fermi_level_per_eV_per_atom_of_its_element": {"Y 4d": 0.52, "Mo 4d": 0.94, "Ru 4d": 0.87}}, "ground_state": {"method": "r²SCAN", "program": "our DFT code", "energy_above_hull_meV_per_atom": 78, "magnetic_order": "none"}, "notes_on_the_results": {"notes": ["Within 1.5 eV of the Fermi level the density of states, per eV and atom and averaged over about 0.1 eV, is highest (1.45) at −1.30 eV. Within 1.5 eV of the Fermi level it is lowest (0.61) at +0.55 eV."]}, "run_times": {"this_property": ["Our DFT code, r²SCAN single point with density of states (6 atoms, 8×8×8 k-mesh, 16×16×16 k-mesh for the density of states): 20 s on 16 vCPUs (AMD EPYC)."]}}